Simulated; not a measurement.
{"formula": "Sc2AgSn", "space_group": "Fm-3m", "property": "orbital make-up of the electronic states", "method": {"name": "r²SCAN, with Löwdin's projections of the states", "program": "our DFT code", "known_error": "In our tests on 61 crystals, our DFT code and VASP agreed within 0.05 eV on a centre and 1 point on a share nine times in ten, but another choice of orbitals often changes a share by 10 to 60% of itself, and typically moves a centre by 0.1 eV, or by 0.3 for an early metal's d and 0.7 for a metal's p."}, "notes": ["Our DFT code projects the states on free atoms' orbitals, made orthogonal by Löwdin's method, and our own script averages over energy, so counts and shares are approximate.", "A shell's centre is the mean energy of the middle 80% of its filled states, over all its element's atoms, and its marks are the means around their 10% and 90% points. Its count includes its share of the bonds, so a formally empty shell has one too.", "Energies are from the Fermi level, and states are counted down to −12 eV, or −17 for Sc 3d, Sn 5s and Sn 5p. A shell may have gaps between its marks, so its centre is a mean and needn't be a level. Weight in a distant band can pull a mark far out, and the centre too.", "Densities of states are of both spins, and are converged to about 5%, except beside narrow peaks and in dips. Those at the Fermi level are averaged over about 0.1 eV, so beside a steep edge they take in its tail.", "The rest of the states lies in shells that aren't named, such as most elements' outer s, or in no orbital, as between the atoms. Most metals' empty p shells aren't projected on, so their neighbours' counts and shares take in part of that weight.", "The d shell of Sc is wide enough to take in part of the neighbours' states, so its weight in the filled states and at the Fermi level can be too high.", "These states are calculated without spin–orbit coupling, which would split Sn 5p.", "The remaining notes are on the crystal's structure and ground state.", "r²SCAN can give a metal moments that are too large, or that the real one lacks, and can choose the wrong order."], "values": {"filled_shells": {"Sc 3d": {"electrons_per_atom": 1.9, "centre_eV": -1.78, "lower_mark_eV": -5.4, "upper_mark_eV": -0.2}, "Ag 4d": {"electrons_per_atom": 9.8, "centre_eV": -5.42, "lower_mark_eV": -5.7, "upper_mark_eV": -4.7}, "Sn 5s": {"electrons_per_atom": 1.4, "centre_eV": -8.15, "lower_mark_eV": -8.9, "upper_mark_eV": -4.9}, "Sn 5p": {"electrons_per_atom": 3.4, "centre_eV": -2.87, "lower_mark_eV": -5.3, "upper_mark_eV": -1.4}}, "states_at_the_fermi_level_per_eV_per_atom": 0.49, "mean_states_per_eV_per_atom_in_ranges_from_the_fermi_level": {"−1.5 to 0 eV": 0.46, "−0.3 to 0 eV": 0.47, "0 to 0.3 eV": 0.57, "0 to 1.5 eV": 1.03}, "shares_at_the_fermi_level_percent": {"Sc 3d": 80, "Sn 5p": 4, "Ag 4d": 2, "Sn 5s": 1, "the rest": 13}, "states_at_the_fermi_level_per_eV_per_atom_of_its_element": {"Sc 3d": 0.78, "Ag 4d": 0.042, "Sn 5s": 0.014, "Sn 5p": 0.081}}, "structure": {"cell": {"a": 6.968}, "sites": [["Sc", "8c", 0.25, 0.25, 0.25], ["Ag", "4a", 0, 0, 0], ["Sn", "4b", 0.5, 0.5, 0.5]], "relaxed_in": "r²SCAN", "starting_structure": "a calculated one from the Alexandria database"}, "ground_state": {"method": "r²SCAN", "program": "our DFT code", "energy_above_hull_meV_per_atom": 73, "magnetic_order": "ferromagnetic"}, "notes_on_the_results": {"notes": ["Within 1.5 eV of the Fermi level the density of states, per eV and atom and averaged over about 0.1 eV, is highest (1.59) at +1.15 eV. Within 1.5 eV of the Fermi level it is lowest (0.26) at −0.70 eV."]}, "run_times": {"this_property": ["Our DFT code, r²SCAN single point with density of states (4 atoms, 9×9×9 k-mesh, 16×16×16 k-mesh for the density of states, spin-polarised): 39 s on 4 vCPUs (Intel Xeon)."]}}